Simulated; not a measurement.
{"formula": "RbTlPuCl6", "space_group": "P-31c", "property": "magnetic ground state among collinear orders", "method": {"name": "r²SCAN+rVV10", "program": "dft", "known_error": "On compounds of Ce, Yb and the actinides in our tests, it told rightly whether a magnet has a net moment or is an antiferromagnet in 29 of 41, and gave moments to 30 of 43 that have no magnetic order."}, "notes": ["The moments are spins alone, and a site's is that within a sphere whose radius is about 0.4 of its atom's shortest bond.", "The values with spin–orbit coupling rest on a further run, with no atom moved and the spins started along c. All the others leave it out. A small change in an actinide's spin doesn't show that the coupling matters little.", "A partly filled 5f shell has several states in r²SCAN, and a calculation can end in one that is up to 0.1 eV per atom above the lowest, with another gap and another ranking of the magnetic orders.", "The moments on plutonium are the spins alone, without the orbital moment, which opposes the spin and is usually as large or larger. The real moments on plutonium, and their order, may be quite different, or they may vanish.", "r²SCAN puts the filled 5f levels of plutonium too high and the empty ones too low, so the real gap may be much wider than r²SCAN's, as it was by 1.5 to 2 eV in our tests of three dioxides.", "With spin–orbit coupling a gap in r²SCAN+rVV10 is usually too narrow, so it needn't be nearer the real one than the gap without."], "caution": "Some of these results are doubtful; see the notes after them.", "structure": {"cell": {"a": 7.923, "c": 11.109}, "sites": [["Rb", "2c", "1/3", "2/3", 0.25], ["Tl", "2b", 0, 0, 0], ["Pu", "2d", "2/3", "1/3", 0.25], ["Cl", "12i", 0.0639, 0.3903, 0.6197]], "relaxed_in": "r²SCAN+rVV10", "starting_structure": "a calculated one from the Alexandria database"}, "values": {"magnetic_order": "ferromagnetic", "kind_of_order_is_decided_in_this_method": false, "net_moment_μB_per_formula_unit": 4.0, "magnetisation_T": 0.15, "site_moments_μB": {"Pu": 3.86}, "with_spin_orbit": {"sizes_of_spin_moments_μB": {"Pu": 3.68}, "net_spin_moment_μB_per_formula_unit": 3.86}, "without_it_on_the_same_k_points": {"sizes_of_spin_moments_μB": {"Pu": 3.86}, "net_spin_moment_μB_per_formula_unit": 4.0}, "list_of_orders_from_another_structure_or_filling": [{"order": "spins opposed in 2/3 of the Pu–Pu pairs at 7.08 Å", "energy_meV_per_magnetic_atom": -92}, {"order": "spins opposed in half of the Pu–Pu pairs at 7.08 Å", "energy_meV_per_magnetic_atom": -89}, {"order": "spins opposed in 1/3 of the Pu–Pu pairs at 7.08 Å", "energy_meV_per_magnetic_atom": -89}, {"order": "spins opposed in all of the Pu–Pu pairs at 7.08 Å", "energy_meV_per_magnetic_atom": -0.1}, {"order": "parallel spins", "energy_meV_per_magnetic_atom": 0}]}, "ground_state": {"method": "r²SCAN+rVV10", "program": "dft", "energy_above_hull_meV_per_atom": 48}, "notes_on_the_results": {"notes": ["By their coarse meshes of k-points, the list's energies can be several meV off.", "The magnetic order is undecided, since the lowest states are too close to rank with confidence. One of them has opposed spins and no net moment, and the values are for another.", "This is the lowest state found from eight collinear starts. The list's distances and energies, per Pu, are from rougher runs with fewer k-points, on the structure to which parallel spins first relaxed. With the two compared states relaxed and with the full k-points, the best other state (spins opposed in all of the pairs at 7.08 Å) lies 0.4 meV per Pu higher. The gap depends on the order: in r²SCAN+rVV10 and on the same k-points, another state, with opposed spins and no net moment, has a gap that is 0.10 eV wider.", "Parallel spins gain 135 meV per Pu by a distortion that changes the crystal's symmetry, to which an opposed order led, and the comparison allows for that. Much of that gain may come from another filling of the f orbitals, and not from the atoms' moves.", "A distortion to a lower symmetry strains the crystal by up to 1.2% and shifts atoms by up to 0.03 Å, which is averaged out in the structure that is given.", "The list is from before parallel spins gained 135 meV per Pu, so its differences hold much of that gain, and aren't couplings of the spins."]}}